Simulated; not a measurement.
{"title": "First ligand exchange, on GaN(10-10), with one NH₂ on each top Ga and one H on each top N: Ti(NMe₂)₄ binds at N–H and loses NMe₂ as HNMe₂", "sort": "first ligand exchange", "process": "Steps of this sort occur in a precursor's half-cycle of atomic layer deposition. These molecules and this surface are one of many combinations that were calculated for comparison, and need not be a working process.", "equation": "N–H* + Ti(NMe₂)₄ → N–Ti(NMe₂)₃* + HNMe₂", "notation": "A star marks what is bound to the surface. NMe₂ is dimethylamido.", "surface": "GaN(10-10), with one NH₂ on each top Ga and one H on each top N", "molecules": ["Ti(NMe₂)₄, tetrakis(dimethylamido)titanium (TDMAT)", "HNMe₂, dimethylamine"], "series": [{"series": "on several surfaces: Ti(NMe₂)₄ binds at X–H and loses NMe₂ as HNMe₂", "what_changes": "the surface", "here": "GaN(10-10), with one NH₂ on each top Ga and one H on each top N"}, {"series": "on GaN(10-10), with one NH₂ on each top Ga and one H on each top N: M(NMe₂)₄ binds at N–H and loses NMe₂ as HNMe₂", "what_changes": "the central atom M", "here": "Ti"}, {"series": "on GaN(10-10), with one NH₂ on each top Ga and one H on each top N: TiL₄ binds at N–H and loses L as HL", "what_changes": "the ligand L", "here": "NMe₂"}], "method": {"slab": "The slab was cut from the bulk crystal, with 4 bilayers and the same ending on its back. That and the lowest 2 bilayers are held. The best arrangements from annealing with the learned potential PET-MAD-S were at most 0.01 eV lower in DFT. The cell has r²SCAN+rVV10's own lattice constants. For this record DFT relaxed all but the 72 held atoms of the slab's 144 (Ga₄₈N₆₀H₃₆), in a periodic cell of 10.85 by 10.35 Å at 118° (0.99 nm²) that is 32.5 Å high. Any DFT that went into making the slab beforehand, as for its lattice constants, was done in our DFT code, another plane-wave PAW code.", "dft": "Plane-wave PAW DFT in VASP 6.6.1, with a cutoff of 500 eV, the Γ point alone, Gaussian smearing of 0.01 eV and a dipole correction. Each gas is one molecule in a box, at the same cutoff. The PAW datasets are VASP's C_GW_new, Ga_d, H_GW, N_GW_new and Ti_sv_GW, whose projectors are applied in real space on slabs. Structures were converged on r²SCAN+rVV10's own forces, to 0.03 eV/Å unless a doubt says otherwise, by our optimiser, in which a learned potential only chooses the next point. Each energy is then a single point from a fresh start, with its total moment held at a whole number. Where a closed shell on a slab had orbitals that polarise easily, or a narrow gap, a start with opposed moments was tried too, and a triplet if that won, if the gap was narrow or, in r²SCAN+rVV10, if one atom had filled and empty levels close together. A molecule with a small gap was tried at other total moments. Other methods began from r²SCAN+rVV10's moments, and on a slab kept an open shell's total. The lowest state is given, and that search can miss a lower one. The values in HSE06-D3(BJ), rev-vdW-DF2 and RPBE are such single points on r²SCAN+rVV10's structures, and not those methods' own minima or saddles. RPBE has no dispersion term, so can put a state that dispersion binds, as it does a large adsorbed molecule, far too high. Short launches in RPBE start each run, seed its spins, and print the charges of r²SCAN+rVV10's orbitals, which they then hold still. Their energies and forces, of which VASP can warn, aren't used.", "search": "Paths were searched with the potential PET-MAD (PET-MAD-S 1.6, learned from r²SCAN without spin), with D3(BJ) added. From 28 choices of reacting atoms it relaxed 224 poses with the bonds half made, tried to climb from 32 of them to saddles, and drove the bonds from 20 other starts, and found 37 paths, repeats included. The choices were of these sorts: at an NH₂ bonded to one Ga, with that group's own hydrogen; at an NH bonded to three Ga, with that group's own hydrogen; at an NH₂ bonded to one Ga, with the proton of a neighbour, an NH₂ bonded to one Ga; at an NH bonded to three Ga, with the proton of a neighbour, an NH₂ bonded to one Ga; at an NH₂ bonded to one Ga, with the proton of a neighbour, an NH bonded to three Ga; at an NH bonded to three Ga, with that group's own hydrogen, from a start that also touches an NH₂ bonded to one Ga; at an NH₂ bonded to one Ga, with that group's own hydrogen, from a start that also touches an NH bonded to three Ga; at an NH₂ bonded to one Ga, with that group's own hydrogen, from a start that also touches an NH₂ bonded to one Ga; and 1 more. A second learned potential made 188 further searches for saddles and relaxed 200 poses of the adsorbed gas. 7 of the lowest paths were then tried in DFT. The record gives one that runs downhill from the gas if there is one, and otherwise the lowest, preferring those without side reactions. Each saddle has a negative curvature in DFT, and was followed down on both sides. A lower path, or another reaction altogether, may exist. Any barrier between the gas and the path's start wasn't searched for in DFT.", "zero_point_terms": "They are harmonic, from the vibrations of 17 atoms at and around the reacting bonds, with all the others held. Each is for r²SCAN+rVV10's own states, and needn't suit a method whose value is between others. None is given for a value whose free molecule isn't wholly among those atoms. DFT's are from central differences of 0.03 Å, which soften the turning of an X–H, so that a free H₂'s or HF's reads up to about 200i cm⁻¹. "}, "known_errors": ["This sort of step missed our check against measurements. Against 4 measured apparent activation energies, of silanes with silica's OH and of water with Al–CH₃, with zero-point terms added, r²SCAN+rVV10 was off by 0.27 eV on average (31% of their mean size), and too low in 2. On the same structures the error was 0.26 eV (30%) in HSE06-D3(BJ), 0.28 eV (33%) in rev-vdW-DF2, 0.48 eV (56%) in RPBE. Of 5 differences over 0.3 eV between those cases, r²SCAN+rVV10 had the right sign in 3, and was off by 0.45 eV (55%) on average. One reference was measured in supercritical CO₂, and one is our slope through two measured rates. No barrier of a metal precursor, or on a nitride, was checked. As a rough test of energies, one molecule's ligand exchanges in r²SCAN+rVV10 released this share of a whole cycle's measured heat, which includes the film's condensation: 72% for Al₂O₃. These checks, and any counts of repeated searches, are from calculations in our DFT code, another code. On our DFT code's structures for 81 cases, VASP's barriers and energies differed from that code's by a mean 0.016 eV in r²SCAN+rVV10 (1.4% of their mean size), by 0.009 eV or less in HSE06-D3(BJ) and RPBE (under 1%), and by 0.031 eV in rev-vdW-DF2 (3%). In the 38 quickest of 64 cases that were repeated whole, r²SCAN+rVV10's values differed by a median 0.013 eV (1%). But three of those searches ended with another path or site, and had values up to fourfold, or 1.5 eV, apart.", "In 97 random steps of this kind, searched with one potential, a second search with twice the tries found a path more than 0.1 eV lower, or one with no barrier, in 16, where barriers averaged 0.9 eV. Three slower ones hadn't ended, and neither search can find a mechanism that wasn't among its routes.", "In our DFT code, a finer k-mesh moved barriers and reaction energies by under 0.01 eV on average (under 1%), and by 0.17 eV at most.", "Energies are electronic ones, extrapolated to no smearing, with no zero-point, thermal or entropy terms and no spin–orbit coupling. They hold for this slab and coverage, and the slab's size wasn't varied for this case."], "doubts": ["Some of these results are doubtful; see the notes after them."], "reacting_bonds": {"site_and_mechanism": "at an NH₂ bonded to one Ga, with that group's own hydrogen", "bonds_to_form": ["H110–N156", "Ti145–N109"], "bonds_to_break": ["N109–H110"], "bonds_free_to_break_or_stay": ["Ti145–N156"]}, "outcome": "One saddle was found on the path.", "values": [{"quantity": "barrier", "definition": "The energy of the saddle less that of the path's start.", "eV": {"r²SCAN+rVV10": 0.79, "HSE06-D3(BJ)": 0.79, "rev-vdW-DF2": 0.82, "RPBE": 1.07}, "agreement": "The slab's 3 methods with dispersion span 0.03 eV, or 4% of r²SCAN+rVV10's value.", "zero_point_term_to_add_eV": {"r²SCAN+rVV10": -0.11}}, {"quantity": "saddle's energy from the gas", "definition": "The energy of the saddle less that of the reactants apart. It's negative where the saddle lies below the gas's level.", "eV": {"r²SCAN+rVV10": -0.12, "HSE06-D3(BJ)": -0.11, "rev-vdW-DF2": 0.17, "RPBE": 2.44}, "agreement": "The slab's 3 methods with dispersion disagree on the sign, and span 0.29 eV, or 242% of r²SCAN+rVV10's value. RPBE, without dispersion, has the opposite sign to r²SCAN+rVV10."}, {"quantity": "reverse barrier", "definition": "The energy of the saddle less that of the path's end.", "eV": {"r²SCAN+rVV10": 0.27, "HSE06-D3(BJ)": 0.25, "rev-vdW-DF2": 0.29, "RPBE": 0.31}, "agreement": "The slab's 3 methods with dispersion span 0.04 eV, or 15% of r²SCAN+rVV10's value.", "zero_point_term_to_add_eV": {"r²SCAN+rVV10": -0.16}}, {"quantity": "largest rise", "definition": "Each method's own largest rise from one state to a later one, between the reactants and the products, among the states that it calculated. In r²SCAN+rVV10 it's from the path's start to the saddle.", "eV": {"r²SCAN+rVV10": 0.79, "HSE06-D3(BJ)": 0.79, "rev-vdW-DF2": 0.82, "RPBE": 2.44}, "agreement": "The slab's 3 methods with dispersion span 0.03 eV, or 4% of r²SCAN+rVV10's value.", "zero_point_term_to_add_eV": {"r²SCAN+rVV10": -0.11}}, {"quantity": "adsorption energy", "definition": "The energy of the path's start less that of the reactants apart. It's negative where the gas binds, before it reacts. Only places near the reacting sites were searched.", "eV": {"r²SCAN+rVV10": -0.91, "HSE06-D3(BJ)": -0.9, "rev-vdW-DF2": -0.65, "RPBE": 1.37}, "agreement": "The slab's 3 methods with dispersion agree on the sign, and span 0.26 eV, or 29% of r²SCAN+rVV10's value. RPBE, without dispersion, has the opposite sign to r²SCAN+rVV10."}, {"quantity": "reaction energy", "definition": "The energy of the products apart less that of the reactants apart. It's negative where the step releases energy. The surface after was relaxed from this path's end, and may not be in its lowest form.", "eV": {"r²SCAN+rVV10": -0.52, "HSE06-D3(BJ)": -0.67, "rev-vdW-DF2": -0.33, "RPBE": 0.73}, "agreement": "The slab's 3 methods with dispersion agree on the sign, and span 0.34 eV, or 65% of r²SCAN+rVV10's value. RPBE, without dispersion, has the opposite sign to r²SCAN+rVV10."}, {"quantity": "reaction energy before anything leaves", "definition": "The energy of the path's end less that of the reactants apart.", "eV": {"r²SCAN+rVV10": -0.4, "HSE06-D3(BJ)": -0.37, "rev-vdW-DF2": -0.11, "RPBE": 2.13}, "agreement": "The slab's 3 methods with dispersion agree on the sign, and span 0.29 eV, or 72% of r²SCAN+rVV10's value. RPBE, without dispersion, has the opposite sign to r²SCAN+rVV10."}, {"quantity": "desorption energy of what leaves", "definition": "The energy of the products apart less that of the path's end. It includes the surface's relaxation afterwards, and no barrier to it was searched for.", "eV": {"r²SCAN+rVV10": -0.13, "HSE06-D3(BJ)": -0.3, "rev-vdW-DF2": -0.22, "RPBE": -1.4}, "agreement": "The slab's 3 methods with dispersion agree on the sign, and span 0.17 eV, or 131% of r²SCAN+rVV10's value. RPBE, without dispersion, has the same sign as r²SCAN+rVV10.", "zero_point_term_to_add_eV": {"r²SCAN+rVV10": -0.06}}], "rate_constants": {"about": "log₁₀ of rates in s⁻¹ over one saddle at one site, by harmonic transition-state theory. Each takes its method's energies, and r²SCAN+rVV10's quantum vibrations of the atoms that the zero-point terms cover, with those under 50 cm⁻¹ raised to that. The spread is that of the methods with dispersion. It isn't the whole error, since tunnelling, other paths, anharmonic motion and the other atoms' entropy are left out. None is given where a barrier is too low for the theory, or from a molecule that the method binds by under 3kT. They haven't been checked against measurements, and aren't rates of growth or etching.", "tables": [{"of": "From the path's start over the saddle. The molecule can desorb instead, so this doesn't rank gases by how readily they react.", "rates": [{"celsius": 100, "log10_per_second": {"r²SCAN+rVV10": 3.5, "HSE06-D3(BJ)": 3.5, "rev-vdW-DF2": 3.1, "RPBE": null}, "spread_in_decades": 0.4}, {"celsius": 200, "log10_per_second": {"r²SCAN+rVV10": 5.5, "HSE06-D3(BJ)": 5.4, "rev-vdW-DF2": 5.1, "RPBE": null}, "spread_in_decades": 0.4}, {"celsius": 300, "log10_per_second": {"r²SCAN+rVV10": 6.8, "HSE06-D3(BJ)": 6.7, "rev-vdW-DF2": 6.5, "RPBE": null}, "spread_in_decades": 0.3}, {"celsius": 400, "log10_per_second": {"r²SCAN+rVV10": 7.7, "HSE06-D3(BJ)": 7.7, "rev-vdW-DF2": 7.4, "RPBE": null}, "spread_in_decades": 0.3}]}]}, "notes": ["A separate search over sites and conformers found no product of this equation alone that lies more than 0.05 eV below this path's.", "HSE06-D3(BJ)'s exact exchange is on VASP's coarser grid (PRECFOCK = Fast). "], "states": {"about": "All of these are r²SCAN+rVV10's, unless a key names another method. An atom's number is its place in the cell, and a bonded neighbour is any atom within about 1.3 times the sum of the covalent radii, which at a saddle can be a mere contact. Energies count from the surface before the step, with any arriving gas far away. An imaginary wavenumber is from DFT's curvature along a direction that the optimiser's model gave, so its size is roughly a lower limit. Stiff vibrations are the harmonic ones above 1300 cm⁻¹, of the atoms around the reacting bonds alone. A slab's gap and edges are those of the whole thin slab at its k-points, surface states and underside included, so they aren't the material's own. Where a molecule has no bound empty level, its LUMO is a state of its box. The dipole is the whole cell's, and is positive where its positive end is on top. Bader's charges are from VASP's smooth valence density, in basins that critic2 found, and in tests lay up to 0.23 e from those of our DFT code (about 6% of Si's, and 10% of H's). ", "in_order": [{"state": "the surface before the step", "is": "a minimum", "lengths_Å": {"N109–H110": 1.02}, "stiff_vibrations_per_cm": [1574, 3397, 3509], "bonded_neighbours_Å": {"N109": "H110 1.02, H111 1.02, Ga89 1.89", "H110": "N109 1.02"}, "bader_charges_e": {"N109": -1.41, "H110": 0.4}, "gap_eV": {"r²SCAN+rVV10": 2.56, "HSE06-D3(BJ)": 3.57}, "band_edges_from_the_vacuum_eV": {"r²SCAN+rVV10": {"highest_filled": -5.09, "lowest_empty": -2.53}, "HSE06-D3(BJ)": {"highest_filled": -5.75, "lowest_empty": -2.18}}, "dipole_e_Å": 0.3}, {"state": "the arriving gas", "is": "a molecule of TiC₈H₂₄N₄", "lengths_Å": {"Ti145–N156": 1.91}, "bonded_neighbours_Å": {"Ti145": "N174 1.91, N147 1.91, N156 1.91, N165 1.91", "N156": "C155 1.44, C157 1.45, Ti145 1.91"}, "bader_charges_e": {"Ti145": 2.04, "N156": -1.26}, "homo_lumo_gap_eV": {"r²SCAN+rVV10": 3.45, "HSE06-D3(BJ)": 4.54}}, {"state": "the path's start", "is": "a minimum", "energy_eV": -0.91, "lengths_Å": {"H110–N156": 2.5, "Ti145–N109": 2.55, "N109–H110": 1.02, "Ti145–N156": 1.93}, "bonded_neighbours_Å": {"N109": "H110 1.02, H111 1.02, Ga89 1.91, Ti145 2.55", "H110": "N109 1.02", "Ti145": "N147 1.92, N156 1.93, N174 1.95, N165 1.96, N109 2.55", "N156": "C157 1.44, C155 1.44, Ti145 1.93"}, "bader_charges_e": {"N109": -1.4, "H110": 0.41, "Ti145": 2.07, "N156": -1.23, "sum over the atoms from the gas": -0.02}, "gap_eV": {"r²SCAN+rVV10": 1.71, "HSE06-D3(BJ)": 2.65}, "dipole_e_Å": 0.12}, {"state": "the saddle", "is": "a saddle", "energy_eV": -0.12, "lengths_Å": {"H110–N156": 1.27, "Ti145–N109": 2.24, "N109–H110": 1.32, "Ti145–N156": 2.16}, "angles_deg": {"N109–H110–N156": 148, "Ti145–N156–H110": 72, "H110–N109–Ti145": 68, "N156–Ti145–N109": 69}, "imaginary_wavenumber_per_cm": 1173, "bonded_neighbours_Å": {"N109": "H111 1.03, H110 1.32, Ga89 1.90, Ti145 2.24", "H110": "N156 1.27, N109 1.32, Ti145 2.14", "Ti145": "N174 1.92, N147 1.94, N165 1.94, N156 2.16, N109 2.24, H110 2.14", "N156": "H110 1.27, C157 1.45, C155 1.46, Ti145 2.16"}, "bader_charges_e": {"N109": -1.51, "H110": 0.46, "Ti145": 2.09, "N156": -1.25}, "gap_eV": {"r²SCAN+rVV10": 2.21, "HSE06-D3(BJ)": 3.16}, "dipole_e_Å": 0.36}, {"state": "the path's end", "is": "a minimum", "energy_eV": -0.4, "lengths_Å": {"H110–N156": 1.02, "Ti145–N109": 2.07, "N109–H110": 2.02, "Ti145–N156": 2.28}, "bonded_neighbours_Å": {"N109": "H111 1.03, Ga89 1.90, Ti145 2.07", "H110": "N156 1.02", "Ti145": "N174 1.92, N165 1.95, N147 1.99, N109 2.07, N156 2.28", "N156": "H110 1.02, C157 1.47, C155 1.47, Ti145 2.28"}, "bader_charges_e": {"N109": -1.51, "H110": 0.47, "Ti145": 2.09, "N156": -1.23}, "gap_eV": {"r²SCAN+rVV10": 2.13, "HSE06-D3(BJ)": 3.08}, "dipole_e_Å": 0.4}, {"state": "the surface after the step", "is": "a minimum", "lengths_Å": {"Ti145–N109": 1.91}, "stiff_vibrations_per_cm": [3243], "bonded_neighbours_Å": {"N109": "H111 1.03, Ga89 1.89, Ti145 1.91", "Ti145": "N147 1.90, N109 1.91, N174 1.92, N165 1.94"}, "bader_charges_e": {"N109": -1.5, "Ti145": 2.05}, "gap_eV": {"r²SCAN+rVV10": 2.19, "HSE06-D3(BJ)": 3.15}, "band_edges_from_the_vacuum_eV": {"r²SCAN+rVV10": {"highest_filled": -4.51, "lowest_empty": -2.32}, "HSE06-D3(BJ)": {"highest_filled": -5.12, "lowest_empty": -1.97}}, "dipole_e_Å": 0.41}, {"state": "the leaving gas", "is": "a molecule of C₂H₇N", "lengths_Å": {"H110–N156": 1.01}, "bonded_neighbours_Å": {"H110": "N156 1.01", "N156": "H110 1.01, C157 1.45, C155 1.45"}, "bader_charges_e": {"H110": 0.39, "N156": -1.14}, "homo_lumo_gap_eV": {"r²SCAN+rVV10": 5.13, "HSE06-D3(BJ)": 5.61}}]}, "structures": {"about": "Positions in Å of the reacting groups and the atoms that hold them, with the vacuum along +z. The slab is periodic in its plane, so two bonded atoms may be printed a cell apart. The minima and saddles are r²SCAN+rVV10's.", "the path's start": "Ga89 8.21 1.51 17.60; N109 8.43 0.96 19.42; H110 9.42 0.74 19.55; H111 7.94 0.07 19.51; Ti145 8.37 1.09 21.97; C146 9.00 -0.04 24.77; N147 8.45 0.97 23.89; C148 7.87 2.06 24.64; H149 9.78 0.38 25.42; H150 8.23 -0.46 25.44; H151 9.43 -0.85 24.18; H152 7.05 1.72 25.30; H153 7.45 2.82 23.97; H154 8.61 2.55 25.29; C155 8.65 -1.83 21.45; N156 9.32 -0.57 21.68; C157 10.75 -0.65 21.52; H158 9.04 -2.62 22.11; H159 7.57 -1.73 21.63; H160 8.78 -2.18 20.41; H161 11.22 0.30 21.77; H162 11.04 -0.88 20.48; H163 11.19 -1.44 22.16; C164 5.55 0.44 22.74; N165 6.42 1.10 21.78; C166 5.69 2.09 21.03; H167 6.11 -0.26 23.36; H168 4.75 -0.11 22.22; H169 5.06 1.17 23.41; H170 6.29 2.50 20.22; H171 4.78 1.65 20.58; H172 5.35 2.94 21.65; C173 10.43 3.14 22.72; N174 9.38 2.75 21.80; C175 8.89 3.90 21.07; H176 10.75 2.28 23.32; H177 11.31 3.53 22.18; H178 10.10 3.93 23.41; H179 8.16 3.61 20.31; H180 8.40 4.63 21.74; H181 9.71 4.43 20.57", "the saddle": "Ga89 8.22 1.50 17.68; N109 8.31 0.90 19.48; H110 9.16 0.07 20.06; H111 7.53 0.23 19.45; Ti145 8.33 1.16 21.70; C146 9.21 -0.53 24.22; N147 8.63 0.59 23.53; C148 8.11 1.55 24.50; H149 10.04 -0.21 24.88; H150 8.47 -1.03 24.87; H151 9.60 -1.26 23.53; H152 7.35 1.09 25.15; H153 7.66 2.41 24.00; H154 8.92 1.92 25.15; C155 8.78 -1.83 21.08; N156 9.49 -0.56 21.10; C157 10.92 -0.67 21.30; H158 8.92 -2.41 22.00; H159 7.70 -1.65 20.96; H160 9.10 -2.46 20.24; H161 11.37 0.32 21.40; H162 11.41 -1.15 20.43; H163 11.19 -1.26 22.19; C164 5.55 0.57 22.79; N165 6.39 1.24 21.82; C166 5.63 2.22 21.07; H167 6.12 -0.16 23.35; H168 4.71 0.05 22.29; H169 5.10 1.29 23.50; H170 6.22 2.62 20.24; H171 4.72 1.77 20.64; H172 5.30 3.07 21.69; C173 10.34 3.14 22.71; N174 9.27 2.82 21.80; C175 8.84 4.00 21.07; H176 10.66 2.25 23.26; H177 11.21 3.54 22.17; H178 10.04 3.91 23.44; H179 8.07 3.76 20.34; H180 8.44 4.77 21.75; H181 9.69 4.46 20.54", "the path's end": "Ga89 8.23 1.49 17.72; N109 8.36 0.87 19.51; H110 9.56 -0.56 20.29; H111 7.72 0.06 19.44; Ti145 8.32 1.13 21.55; C146 8.94 -0.37 24.39; N147 8.52 0.67 23.48; C148 7.99 1.76 24.30; H149 9.71 0.00 25.09; H150 8.10 -0.72 25.01; H151 9.35 -1.24 23.88; H152 7.17 1.40 24.94; H153 7.61 2.58 23.69; H154 8.76 2.16 24.97; C155 8.73 -2.00 21.46; N156 9.53 -0.78 21.29; C157 10.91 -0.81 21.79; H158 8.36 -2.09 22.48; H159 7.86 -1.94 20.80; H160 9.31 -2.90 21.22; H161 11.47 -0.01 21.29; H162 11.40 -1.77 21.58; H163 10.94 -0.63 22.86; C164 5.53 0.62 22.70; N165 6.37 1.23 21.68; C166 5.60 2.17 20.91; H167 6.10 -0.08 23.30; H168 4.69 0.08 22.23; H169 5.08 1.38 23.37; H170 6.16 2.52 20.04; H171 4.66 1.72 20.55; H172 5.31 3.06 21.50; C173 10.31 3.11 22.60; N174 9.25 2.80 21.67; C175 8.82 3.98 20.97; H176 10.62 2.22 23.16; H177 11.19 3.52 22.08; H178 10.00 3.88 23.33; H179 8.04 3.75 20.24; H180 8.41 4.74 21.66; H181 9.66 4.46 20.44"}, "notes_on_the_results": {"doubts": ["The products apart lie below the path's end, so the surface or the molecule has rearranged, and the desorption energy is no plain binding energy."]}, "run_times": ["search for the step's paths with the learned potential PET-MAD and D3(BJ) (181 atoms): 11,115 s on 16 vCPUs (AMD EPYC).", "first guesses at the step's saddles with the learned potential PET-MAD and D3(BJ) (181 atoms): 1,132 s on 16 vCPUs (AMD EPYC).", "searches for saddles and their ends with a learned potential, and not DFT, 3 runs (181 atoms): 40 to 469 s each on one shared H100.", "turning groups about their bonds, with no energies: 5 s on 4 vCPUs (AMD EPYC).", "relaxations with a learned potential, and not DFT, 2 runs (171 to 181 atoms): 34 to 49 s each on one shared H100.", "checks of the proposed structures with the learned potential PET-MAD and D3(BJ), 2 runs (181 atoms): 115 to 409 s each on 8 vCPUs (AMD EPYC, Intel Xeon).", "r²SCAN+rVV10 relaxation in VASP, with the learned potential PET-MAD choosing the steps, 10 runs (144 to 181 atoms): 640 to 2,670 s each on 32 vCPUs (AMD EPYC, Intel Xeon).", "r²SCAN+rVV10 single point in VASP, after a rough start in RPBE, 13 runs (144 to 181 atoms): 497 to 3,284 s each on 32 vCPUs (AMD EPYC, Intel Xeon).", "r²SCAN+rVV10 relaxation of a molecule in VASP, with the learned potential PET-MAD choosing the steps, 4 runs (10 to 37 atoms): 149 to 5,798 s each on 8 vCPUs (AMD EPYC).", "r²SCAN+rVV10 single point of a molecule in VASP, after a rough start in RPBE, 3 runs (10 to 37 atoms): 136 to 748 s each on 8 vCPUs (AMD EPYC).", "r²SCAN+rVV10 search for saddles and their ends in VASP, with the learned potential PET-MAD choosing the steps (181 atoms): 13,630 s on 32 vCPUs (AMD EPYC).", "search for the lowest product with the learned potential PET-MAD and D3(BJ) (181 atoms): 1,360 s on 16 vCPUs (AMD EPYC).", "rev-vdW-DF2 single point of a molecule in VASP, after a rough start in RPBE, 2 runs (10 to 37 atoms): 66 to 2,376 s each on 8 vCPUs (AMD EPYC, Intel Xeon).", "RPBE single point of a molecule in VASP, after a rough start in RPBE, 2 runs (10 to 37 atoms): 33 to 480 s each on 8 vCPUs (AMD EPYC, Intel Xeon).", "HSE06-D3(BJ) single point of a molecule in VASP, after a rough start in RPBE, 2 runs (10 to 37 atoms): 47 to 142 s each on 8 vCPUs (AMD EPYC, Intel Xeon).", "rev-vdW-DF2 single point in VASP, after a rough start in RPBE, 5 runs (144 to 181 atoms): 485 to 1,610 s each on 16 vCPUs (AMD EPYC, Intel Xeon).", "RPBE single point in VASP, after a rough start in RPBE, 5 runs (144 to 181 atoms): 250 to 1,287 s each on 16 vCPUs (AMD EPYC, Intel Xeon).", "HSE06-D3(BJ) single point in VASP, after a rough start in RPBE, 5 runs (144 to 181 atoms): 1,042 to 7,192 s each on 32 vCPUs (AMD EPYC, Intel Xeon).", "r²SCAN+rVV10 force constants by finite differences in VASP, 5 runs (144 to 181 atoms): 5,955 to 23,232 s each on 32 vCPUs (AMD EPYC, Intel Xeon).", "r²SCAN+rVV10 force constants by finite differences in VASP, 2 runs (10 to 37 atoms): 1,930 to 9,841 s each on 8 vCPUs (AMD EPYC)."]}